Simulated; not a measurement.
{"formula": "HoPo", "space_group": "Fm-3m", "property": "surface energy and work function", "of": {"face": "(1 1 1)", "termination": "half a plane of Ho, with Po at 1.80 Å beneath it as cut"}, "method": {"name": "r²SCAN+rVV10 on a slab", "program": "our DFT code"}, "notes": ["The cut leaves half of one plane on each side, and a face that ends in a whole plane can have very different values.", "The cut breaks 17.8 Ho–Po (3.12 Å) bonds per nm², for the two new faces together.", "The values leave out spin–orbit coupling.", "The remaining notes are on the crystal's structure and ground state.", "A real form can lie above another if it is made at high pressure or temperature. DFT can also misrank two forms, as r²SCAN puts rutile above anatase, and hcp Co above bcc.", "Nearly all the compounds of Po from which the hull is built are copies of like elements' compounds, so a missing competing phase is likelier than usual.", "Ho is calculated as trivalent, with its 4f electrons held in the core, so their moment and levels are left out. Its PAW file is pslibrary's, regenerated with an added f projector that was set by agreement with VASP.", "The ground state's values with spin–orbit coupling are our DFT code's without it, plus the changes that VASP finds in r²SCAN, since our DFT code can't add it with our PAW files that hold 4f electrons in the core."], "caution": "Some of these results are doubtful; see the notes after them.", "values": {"surface_energy_J_per_m2": null, "work_function_eV": null}, "structure": {"cell": {"a": 6.242}, "sites": [["Ho", "4a", 0, 0, 0], ["Po", "4b", 0.5, 0.5, 0.5]], "relaxed_in": "r²SCAN+rVV10", "starting_structure": "a measured one from the Crystallography Open Database", "slab": {"atoms": 16, "thickness_A": 14.4, "surface_cell": {"a": 4.41, "b": 7.64, "gamma": 90.0}}}, "ground_state": {"method": "r²SCAN+rVV10", "program": "our DFT code", "energy_above_hull_meV_per_atom": 81, "magnetic_order_without_4f_moments": "none"}, "notes_on_the_results": {"notes": ["More than 3.5 Å below the face, neighbouring atoms move 0.9 Å against each other as the slab relaxes, so it may no longer be a piece of this crystal. So its figures are unreliable, and none is given as a value.", "The slab is bare and stoichiometric. A learned potential (PET-MAD) chose its cut and starting positions, from which r²SCAN+rVV10 relaxed it.", "The remaining notes are on the crystal's structure and ground state.", "The crystal lies 81 meV per atom above another structure of this formula, one built by analogy with a form of YTe, in space group P-6m2."], "on_the_method": {"known_error": "None applies, since it gives no value."}}, "run_times": {"this_property": ["The learned potential PET-MAD, first guess at the structure, which DFT may not use (2 atoms): 20 s on 4 vCPUs (AMD EPYC).", "The learned potential PET-MAD, screening and relaxations of candidate slabs, 3 runs (at most 112 atoms): from 25 s (1 face) to 50 s (8 faces) on 16 vCPUs (AMD EPYC), summing to 1.7 min.", "Our DFT code, r²SCAN+rVV10 relaxation in a fixed cell, 5 runs (cell with vacuum): from 87 s (10 atoms, 81 k-points, 7 steps) to 11 min (28 atoms, 30 k-points, 9 steps) on 16 vCPUs (AMD EPYC), summing to 24 min.", "Our DFT code, r²SCAN+rVV10 single point, 5 runs: from 23 s (2 atoms, 3,549 k-points) to 68 s (4 atoms, 1,890 k-points) on 4 vCPUs (AMD EPYC), summing to 3.9 min.", "Our DFT code, r²SCAN+rVV10 single point, 4 runs (cell with vacuum): from 38 s (14 atoms, 117 k-points) to 81 s (28 atoms, 63 k-points) on 16 vCPUs (AMD EPYC), summing to 3.8 min.", "Together these used 8.2 vCPU-hours.", "These runs were for 5 cuts of its faces together."]}}